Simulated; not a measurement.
{"formula": "Cs2CaGeCl6", "space_group": "Fm-3m", "property": "band gap", "method": {"name": "HSE06, without phonons or spin–orbit coupling, but for the values that name the coupling", "program": "dft"}, "structure": {"cell": {"a": 10.638}, "sites": [["Cs", "8c", 0.25, 0.25, 0.25], ["Ca", "4a", 0, 0, 0], ["Ge", "4b", 0.5, 0.5, 0.5], ["Cl", "24e", 0.2525, 0, 0]], "relaxed_in": "r²SCAN+rVV10", "starting_structure": "a calculated one from the Alexandria database"}, "values": {"band_gap_eV": 4.71, "gap_type": "direct", "valence_top_at": "L", "conduction_bottom_at": "L", "least_direct_gap_eV": 4.71, "band_gap_with_spin_orbit_eV": 4.69}, "ground_state": {"method": "r²SCAN+rVV10", "program": "dft", "energy_above_hull_meV_per_atom": 30, "band_gap_eV": 4.08, "magnetic_order": "none"}, "notes_on_the_results": {"notes": ["The gap with spin–orbit coupling is HSE06's, less the 0.02 eV that the coupling takes from the gap in r²SCAN on this structure."], "on_the_method": {"known_error": "In our tests on ten ionic halides to which it gave 4 to 6 eV, HSE06 was 1.1 to 2.6 eV narrower than the measured band gap."}}, "run_times": {"this_property": ["HSE06 single point with band energies (10 atoms, 16 k-points, bands at 2 k-points): 17 s on 16 vCPUs (Intel Xeon).", "r²SCAN single point, 2 runs (10 atoms): 5 s (3×3×3 k-mesh) and 8 s (5×5×5 k-mesh) on 4 vCPUs (Intel Xeon).", "r²SCAN single point with band energies, 2 runs (10 atoms, 3×3×3 k-mesh): 6 s (bands at 3 k-points) and 9 s (bands at 21 k-points) on 4 vCPUs (Intel Xeon).", "r²SCAN+SOC single point with band energies (10 atoms, 3×3×3 k-mesh, with a search for the band edges over many further k-points): 14 s on 16 vCPUs (Intel Xeon).", "Together these used 10 vCPU-minutes.", "Of these, the runs added for a study of the band edges with spin–orbit coupling (methods run: r²SCAN, r²SCAN+SOC) used 5.6 vCPU-minutes.", "A calculation may also rest on runs that weren't added for it."]}}